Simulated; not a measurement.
{"formula": "Ca2Zr3O8", "space_group": "C2/m", "property": "point defect", "of": {"defect": "Zr on Ca's site"}, "method": {"name": "r²SCAN supercell at one k-point, searched from several starting structures in PBEsol, corrected for its size, and set against HSE06's band edges", "program": "VASP 6.6.1, with our DFT code for the band edges and the permittivity, and pydefect 0.10.1 for the correction"}, "notes": ["Charges from +2 to 0 were calculated, in a supercell of 65 atoms whose images lie 9.7 Å apart. There, at one mean-value k-point, away from Γ, VASP relaxed ten defect structures with PBEsol, and then, with r²SCAN, the best at each charge that the defect held. A relaxation stops, often at its first step in the second functional, once it is predicted to gain under 4 meV more in the first or 8 meV in the second, and that gain is counted. One that runs out of steps may have up to 50 meV left. The size correction (after Kumagai and Oba) uses a static permittivity of 10.7 to 19.2 by axis.", "Where Zr has a partly filled d or f shell, its levels are less sure, since r²SCAN misplaces such a shell.", "Each charge's spin was chosen at a k-point that splits degenerate levels, and in PBEsol unless another came close there, so a higher one may be the true one. Only the nearest neighbours are listed, so longer bonds may be left out. HSE06 often makes so wide a gap too narrow, by a few tenths of an eV or, in the widest, by over 2 eV, so levels may lie further from one edge or both than is given, and one just inside the true gap may be missed. The edges' error also passes into the formation energies of charged states, and of those with a shallow or localised carrier.", "The remaining notes are on the crystal's structure and ground state.", "The gap in r²SCAN is typically 20 to 30% too narrow, by our tests."], "caution": "Some of these results are doubtful; see the notes after them.", "values": {"host_band_gap_eV": 5.39, "stable_charges": [2, 1, 0], "further_charges_may_be_stable": true, "transition_levels": [{"charges": "+2/+1", "above_valence_band_eV": 4.55, "below_conduction_band_eV": 0.85, "kind": "electron localised at the defect"}, {"charges": "+1/0", "above_valence_band_eV": null, "below_conduction_band_eV": null}], "formation_energy_with_fermi_level_at_valence_band_top_eV": {"+2": -7.96, "+1": -3.41, "0": null}, "formation_energy_with_fermi_level_in_mid_gap_eV": -2.57, "growth_for_these_energies": {"favours_the_defect": "most", "chemical_potentials_from_elements_at_0_K_eV": {"Zr": -0.38, "Ca": -1.3}, "in_equilibrium_with": ["the phases into which the crystal would decompose, in its place", "solid Ca₂Zr₇O₁₆ (structure by analogy)", "solid CaZrO₃ from the Materials Project", "solid ZrO (structure by analogy)"]}, "opposite_growth": {"chemical_potentials_from_elements_at_0_K_eV": {"Zr": -9.04, "Ca": -5.63}, "in_equilibrium_with": ["the phases into which the crystal would decompose, in its place", "O₂ gas at 1000 K and 1 bar", "solid Ca₂Zr₇O₁₆ (structure by analogy)", "solid CaZrO₃ from the Materials Project"], "adds_to_formation_energy_eV": 4.33}, "unpaired_electrons": {"+2": 0, "+1": 1}, "capture_of_a_carrier": {"charge_before": 1, "captures": "hole", "zero_phonon_line_eV": 4.55, "relaxation_energy_eV": 0.86, "mean_phonon_energy_meV": 67, "huang_rhys_factor": 12.8, "classical_barrier_to_nonradiative_capture_eV": 3.94, "emission_peak_if_radiative_eV": 3.69, "emission_width_at_300_K_eV": 0.61}}, "structure": {"cell": {"a": 11.301, "b": 6.514, "c": 5.422, "beta": 111.2}, "sites": [["Ca", "4i", 0.2799, 0, 0.849], ["Zr", "2a", 0, 0, 0], ["Zr", "4h", 0, 0.2639, 0.5], ["O", "4i", 0.1017, 0, 0.4138], ["O", "4i", 0.3968, 0, 0.5687], ["O", "8j", 0.1109, 0.2185, 0.8974]], "relaxed_in": "r²SCAN", "starting_structure": "a calculated one from the Open Quantum Materials Database"}, "ground_state": {"method": "r²SCAN", "program": "our DFT code", "energy_above_hull_meV_per_atom": 59, "magnetic_order": "none"}, "notes_on_the_results": {"notes": ["Aligned by the mean electrostatic potential, HSE06's valence-band top lies 0.72 eV below r²SCAN's, and its conduction-band bottom 0.36 eV above r²SCAN's, whose gap is 4.32 eV with the supercell's settings. Unless it is said below, a deep level stays put while those edges move, so its depth changes by that edge's shift.", "At the level (+2/+1) the electron is localised on a single Zr (one with 6 O neighbours). Its energy is taken from the orbital that it fills, in the distorted cell with that orbital empty, since r²SCAN would spread it out, and moves with the conduction-band bottom from r²SCAN to HSE06. The level (+1/0) isn't given: a further electron may well be held like the one before it, but this method can't show how deeply. It isn't known whether the defect can turn negative.", "At a charge of +2, it has 6 O at 2.12 to 2.31 Å, where Ca had 6 O at 2.35 to 2.49 Å. At a charge of +1 the defect has the localised electron. 46% of its orbital is on one Zr, with 16% on another Zr nearby. The first Zr's 6 bonds to O, of 2.05 to 2.21 Å, lengthen by between 0.00 and 0.07 Å.", "These energies put the crystal 59 meV per atom above its competing phases of other formulas, so it is taken as level with them, which narrows the chemical potentials' range or fixes them.", "At a charge of +1 the defect can capture a hole from the valence-band top, which frees 4.55 eV. The atoms then move, by 1.5 amu^½ Å in mass-weighted distance, and give 0.86 eV to phonons, so the emission peaks at 3.69 eV. Of that relaxation, 0.42 eV is the correction for the cell's size, mostly for the ions' polarisation beyond it. The motion and its forces are only those within the cell. By the forces that set off that motion, the phonons' mean energy is 67 meV, and so the Huang–Rhys factor is 13. That makes the band 0.57 eV wide at half its height in the cold, and 0.61 eV at 300 K. The two states' parabolas cross 3.9 eV up, which is the classical barrier to capture without light. Any error in HSE06's gap passes into these energies. Stiff modes rule the phonons' mean energy, so the Huang–Rhys factor is a lower bound. This isn't the light of a transition within Zr's own d or f shells, which wasn't calculated. The hole is taken from its band's edge, though by this method it first traps itself in this crystal, by 0.78 eV, which would lower the zero-phonon line by as much. In our tests in GaN, this method's emission peaks were 0.15 to 0.9 eV too low.", "By this method an electron also traps itself in the perfect crystal, by 0.31 eV, so no more than the rest of its depth binds it to the defect.", "These numbers aren't settled, and are only for information. With the Fermi level at the valence-band top, the formation energy came out at 1.92 eV or less at a charge of 0. A bound isn't a run's energy, but that of the next charge with a weakly bound carrier added.", "O₂ is taken as no richer than at 1000 K and 1 bar, and all else is at 0 K. With the Fermi level less than 3.98 eV above the valence-band top its energy is below zero, so it would form until it had pushed the Fermi level back. No growth is in equilibrium with so unstable a crystal. Its own atoms' chemical potentials are on average 0.06 eV higher than those that are used, and one element's may be many times that, which would shift the formation energies, but not the levels.", "The remaining notes are on the crystal's structure and ground state.", "Learned potentials relaxed some other structures of this formula and put them higher, and DFT didn't calculate them, so one may still be lower."], "on_the_method": {"known_error": "This sort of defect wasn't checked systematically, but donors' levels deeper than 0.1 eV were 0.4 eV from measured ones on average, and anion vacancies' 0.6 eV; formation energies were 0.5 eV off for Schottky and Frenkel pairs, nearly all in halides, and a like calculation of neutral oxygen vacancies was 0.8 eV off."}}, "run_times": {"this_property": ["Our DFT code, r²SCAN single point (13 atoms, 60 k-points): 6 s on 4 vCPUs (Intel Xeon Platinum 8488C).", "Our DFT code, HSE06 single point with band energies (13 atoms, 30 k-points, bands at 6 k-points): 40 s on 16 vCPUs (AMD EPYC).", "Our DFT code, r²SCAN single point with band energies (13 atoms, 135 k-points, bands at 4 k-points): 13 s on 4 vCPUs (Intel Xeon 6975P-C).", "Our DFT code, r²SCAN DFPT Γ-point phonons, permittivity and Born charges with their ground state (13 atoms, 60 k-points, further k-points of its own for the field's response): 16 s on 16 vCPUs (AMD EPYC).", "pydefect, finite-size charge corrections, 12 runs: 1 to 4 s each on 4 vCPUs, summing to 31 s.", "Its runs, timed or not, include those on the perfect crystal, and any on an element, but not those behind its hull of competing phases."]}}